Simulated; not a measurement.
{"formula": "Sr2Ag5Al3", "space_group": "Ibam", "property": "electric field gradients and quadrupole couplings", "method": {"name": "r²SCAN", "program": "dft", "known_error": "In our tests on 74 crystals, 83 quadrupole couplings of various elements lay typically 10% from the measured ones, and within 25% four times in five, though small ones can be far off."}, "notes": ["The gradients are for atoms at rest. Vzz is the tensor's principal value of largest size. A coupling is the size of eQVzz/h, for the isotope's tabulated quadrupole moment Q (Stone, IAEA, INDC(NDS)-0833, 2021). A site's number counts its element's sites in the structure's order."], "caution": "Some of these results are doubtful; see the notes after them.", "structure": {"cell": {"a": 10.816, "b": 13.505, "c": 6.019}, "sites": [["Sr", "8j", 0.2298, 0.1387, 0], ["Ag", "4a", 0, 0, 0.25], ["Ag", "8g", 0, 0.2925, 0.25], ["Ag", "8j", 0.1753, 0.4076, 0], ["Al", "4b", 0.5, 0, 0.25], ["Al", "8j", 0.0876, 0.8549, 0]], "relaxed_in": "r²SCAN", "starting_structure": "a calculated one from the Alexandria database"}, "values": {"sites": {"Sr": {"Vzz_1e21_V_per_m2": 1.73, "asymmetry": 0.46, "isotope": "87Sr", "quadrupole_coupling_size_MHz": 12.7, "highest_NQR_line_MHz": 2.09}, "Ag1": {"Vzz_1e21_V_per_m2": 11.3, "asymmetry": 0.12}, "Ag2": {"Vzz_1e21_V_per_m2": 6.02, "asymmetry": 0.25}, "Ag3": {"Vzz_1e21_V_per_m2": -9.48, "asymmetry": 0.26}, "Al1": {"Vzz_1e21_V_per_m2": -1.81, "asymmetry": 0.62, "Vzz_axis": "along a", "isotope": "27Al", "quadrupole_coupling_size_MHz": 6.4, "highest_NQR_line_MHz": 1.8}, "Al2": {"Vzz_1e21_V_per_m2": 1.46, "asymmetry": 0.42, "Vzz_axis": "along c", "isotope": "27Al", "quadrupole_coupling_size_MHz": 5.18, "highest_NQR_line_MHz": 1.5}}}, "ground_state": {"method": "r²SCAN", "program": "dft", "energy_above_hull_meV_per_atom": 60, "magnetic_order": "none"}, "notes_on_the_results": {"notes": ["At Al1, a coarser mesh of k-points changes the gradient by 6%.", "By Löwdin's projections, Al1's p orbital along the axis of Vzz holds 0.99 electrons, and the two across it 0.79 each on average; Al2's p orbital along the axis of Vzz holds 0.77 electrons, and the two across it 0.92 each on average. These counts move charge from anions to cations, so they compare only between sites with like neighbours, and to about 0.03 electron. In our tests such counts followed large changes of a gradient, but not always those of about 10%.", "At Sr, Ag1, Ag2 and Ag3, a coarser mesh of k-points may change the gradient by up to a quarter, or by 0.04 × 10²¹ V/m² where it is small."]}, "run_times": {"this_property": ["r²SCAN single point with electric field gradients, 2 runs (20 atoms): 21 s (256 k-points) and 26 s (432 k-points) on 16 vCPUs (Intel Xeon).", "r²SCAN single point (20 atoms, 288 k-points): 37 s on 16 vCPUs (Intel Xeon).", "Together these used 22 vCPU-minutes."]}}